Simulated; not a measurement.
{"formula": "Zr5NbC5", "space_group": "C2/m", "property": "surface energy and work function", "of": {"face": "(0 1 0)", "termination": "Zr5NbC5, with Zr5NbC5 at 2.33 Å beneath it as cut"}, "method": {"name": "r²SCAN on a slab", "program": "dft", "known_error": "In our r²SCAN tests, work functions were 0.2 eV too low on average and up to 0.7 (37 faces of 16 crystals), and five elements' mean surface energies within 21% of measurement; compounds' are untested."}, "notes": ["The surface stress is rough: in our test on one face of a metal, it went from 0.8 to 1.9 N/m with the mesh and the thickness.", "The cut breaks 24.5 Zr–Zr (3.20 to 3.37 Å), 12.3 Zr–C (2.33 Å), 12.3 Zr–Nb (3.28 to 3.31 Å) and 3.1 Nb–C (2.33 Å) bonds per nm², for the two new faces together.", "The slab is bare and stoichiometric. A learned potential (PET-OMat) chose its cut and starting positions, from which r²SCAN relaxed it. A reconstruction may have been missed, and no other thickness was tried."], "values": {"surface_energy_J_per_m2": 1.58, "work_function_eV": 3.3, "tensile_surface_stress_averaged_over_directions_N_per_m": 2.7, "outer_atoms_move_out_from_slab_middle_A": {"Zr": {"least": -0.1, "greatest": 0.1}, "Nb": -0.26, "C": -0.01}}, "structure": {"cell": {"a": 10.405, "b": 4.664, "c": 6.608, "beta": 108.45}, "sites": [["Zr", "2a", 0, 0, 0], ["Zr", "4i", 0.3252, 0, 0.1718], ["Zr", "4i", 0.3301, 0, 0.6549], ["Nb", "2c", 0, 0, 0.5], ["C", "2d", 0, 0.5, 0.5], ["C", "4i", 0.1635, 0, 0.8295], ["C", "4i", 0.1659, 0, 0.336]], "relaxed_in": "r²SCAN", "starting_structure": "a calculated one from the Alexandria database", "slab": {"atoms": 55, "thickness_A": 11.7, "surface_cell": {"a": 6.61, "b": 10.41, "gamma": 108.6}}}, "ground_state": {"method": "r²SCAN", "program": "dft", "energy_above_hull_meV_per_atom": 66, "magnetic_order": "none"}, "run_times": {"this_property": ["The learned potential PET-OMat, first guess at the structure, which DFT may not use (11 atoms): 9 s on 4 vCPUs (AMD EPYC).", "The learned potential PET-OMat, screening and relaxations of candidate slabs, 3 runs (at most 112 atoms): from 30 s (1 face) to 2.7 min (15 faces) on 16 vCPUs, summing to 4.2 min.", "r²SCAN relaxation in a fixed cell (55 atoms, 24 k-points, cell with vacuum, 5 steps): 52 s on 16 vCPUs (AMD EPYC).", "r²SCAN single point (55 atoms, 54 k-points, cell with vacuum): 34 s on 16 vCPUs (AMD EPYC).", "r²SCAN single point, 6 runs: from 95 s (22 atoms, 792 k-points) to 5.5 min (44 atoms, 72 k-points, cell with vacuum) on 4 vCPUs, summing to 16 min.", "r²SCAN single point (22 atoms, 144 k-points, cell with vacuum): 39 s on 16 vCPUs (AMD EPYC).", "r²SCAN relaxation in a fixed cell (22 atoms, 64 k-points, cell with vacuum, 6 steps): 5 s on one H100 GPU.", "r²SCAN relaxation in a fixed cell, 2 runs (cell with vacuum): 55 s (44 atoms, 32 k-points, 6 steps) and 73 s (33 atoms, 64 k-points, 7 steps) on 16 vCPUs (AMD EPYC).", "Together these used 3.3 vCPU-hours and 5 s of an H100.", "These runs were for 4 cuts of its faces together."]}}